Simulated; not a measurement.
{"formula": "BaSmCuS3", "space_group": "Cmcm", "property": "lattice thermal conductivity", "of": {"temperature_K": 300}, "method": {"name": "harmonic phonons by finite displacements in r²SCAN", "program": "Our DFT code for the forces and phonopy 4.13 for the interpolation, with our own scripts for the force constants and sums", "known_error": "In our tests of r²SCAN, 11 of 136 crystals with a measured structure had an imaginary mode, and in 7 crystals whose lowest mode was at 20i to 73i cm⁻¹, VASP's lay within 9 cm⁻¹ of it."}, "notes": ["Wavevectors q are in the reciprocal axes of the conventional cell. After ≡ comes the shortest equivalent one.", "Our tests of these vibrations against measurement had no crystal with a partly filled 4f shell in the core.", "The remaining notes are on the crystal's structure and ground state.", "Sm is calculated as trivalent, with its 4f electrons held in the core, so their moment and levels are left out. Its PAW file is pslibrary's, regenerated with an added f projector that was set by agreement with VASP.", "Sm's empty 4f level may really lie below the conduction band, and narrow the gap.", "r²SCAN puts Cu's and Ag's filled d levels too high, so such a compound's gap is typically 0.6 to 1.1 eV too narrow, and can close."], "caution": "Some of these results are doubtful; see the notes after them.", "values": {"conductivity_W_per_m_K": null}, "structure": {"cell": {"a": 4.057, "b": 13.561, "c": 10.436}, "sites": [["Ba", "4c", 0, 0.2557, 0.25], ["Sm", "4a", 0, 0, 0], ["Cu", "4c", 0, 0.5317, 0.25], ["S", "4c", 0, 0.9331, 0.25], ["S", "8f", 0, 0.367, 0.5693]], "relaxed_in": "r²SCAN", "starting_structure": "a calculated one from the Open Quantum Materials Database"}, "ground_state": {"method": "r²SCAN", "program": "our DFT code", "energy_above_hull_meV_per_atom": 0, "magnetic_order_without_4f_moments": "none"}, "notes_on_the_results": {"notes": ["No conductivity was calculated, since the Boltzmann equation needs every phonon to be real.", "There are imaginary modes at 1 of the 6 wavevectors that were calculated. The lowest calculated mode is 11i cm⁻¹ at the zone-boundary point q = (1, 0, 0) ≡ (0, 1, 0). It has 44% of its kinetic energy on Ba, 30% on Sm and 18% on S, and moves the atoms mostly along c. Ba moves furthest. So the crystal would probably distort at 0 K, unless zero-point motion prevents it. Heat can make such a structure stable, which harmonic phonons can't show.", "The remaining notes are on the crystal's structure and ground state.", "Learned potentials relaxed some other structures of this formula and put them higher, and DFT didn't calculate them, so one may still be lower."]}, "run_times": {"this_property": ["Our DFT code, r²SCAN single point (12 atoms, 96 k-points): 16 s on 4 vCPUs (AMD EPYC).", "Our DFT code, r²SCAN single point, 55 runs: from 11 s (12 atoms, 96 k-points) to 45 s (24 atoms, 48 k-points) on 16 vCPUs (AMD EPYC), summing to 25 min.", "Our DFT code, r²SCAN DFPT permittivity and Born charges with their ground state (12 atoms, 81 k-points, 160-point k-mesh for the field's response in a reduced basis, 336-point k-mesh for the sum of the electric susceptibility): 3.2 min on 16 vCPUs (AMD EPYC).", "phonopy, phonon spectrum and thermal properties from given force constants (12 atoms): 4 s on 4 vCPUs (AMD EPYC).", "phonopy, phonon density of states from given force constants (12 atoms): 3 s on 4 vCPUs (AMD EPYC).", "Together these used 7.7 vCPU-hours."]}}